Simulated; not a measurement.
{"formula": "Ba2TiS4", "space_group": "I4/mmm", "property": "relaxed structure and formation energy", "method": {"name": "r²SCAN+rVV10", "program": "dft"}, "notes": ["A learned potential took the relaxation's first steps, and DFT finished it. No distortion of lower symmetry was looked for, except any that an order of spins or orbitals brings, so the crystal may be unstable against one.", "The hull is built from a list of measured and predicted phases of these elements, in the same method. Most of those were relaxed by a learned potential and then loosely by DFT, which in a few left the potential's cell as it was.", "In our tests the cohesive energies of 22 transition metals missed by 0.4 eV per atom on average, and a compound carries its elements' errors in proportion.", "A label such as S1 counts that element's sites, in the structure's order.", "The formation energy is relative to bcc Ba, ω-Ti (lower in r²SCAN+rVV10 than its usual form) and orthorhombic S₈."], "caution": "Some of these results are doubtful; see the notes after them.", "structure": {"cell": {"a": 4.749, "c": 15.67}, "sites": [["Ba", "4e", 0, 0, 0.3576], ["Ti", "2a", 0, 0, 0], ["S", "4c", 0, 0.5, 0], ["S", "4e", 0, 0, 0.1591]], "relaxed_in": "r²SCAN+rVV10", "before_relaxation": {"source": "a calculated one from the Alexandria database", "space_group": "I4/mmm", "cell": {"a": 4.781, "c": 15.869}, "sites": [["Ba", "4e", 0, 0, 0.357], ["Ti", "2a", 0, 0, 0], ["S", "4c", 0, 0.5, 0], ["S", "4e", 0, 0, 0.1584]]}}, "values": {"formation_energy_eV_per_atom": -2.121, "energy_above_hull_meV_per_atom": 18, "cohesive_energy_eV_per_atom": 5.22, "band_gap_eV": 0.15, "gap_is_direct": false, "least_direct_gap_eV": 0.34, "density_g_per_cm3": 4.24, "volume_Å3_per_atom": 25.24, "magnetic_order": "none", "dimensions_of_bonding": 3, "is_polar": false, "nearest_neighbours_Å": {"Ti–S": 2.37, "Ba–S": 3.11}, "neighbours": {"Ba": "9 S (1 at 3.11, 4 at 3.26 and 4 at 3.37 Å)", "Ti": "6 S (4 at 2.37 and 2 at 2.49 Å) [TiS₆ octahedron]", "S1": "2 Ti at 2.37 Å (180° apart) and 4 Ba at 3.26 Å", "S2": "1 Ti at 2.49 Å and 5 Ba (1 at 3.11 and 4 at 3.37 Å)"}, "lowest_mixture_of_other_formulas": [{"formula": "Ba3TiS5", "space_group": "I4/mcm", "share_of_atoms": 0.643, "formation_energy_eV_per_atom": -2.221, "structure_is_from": "the Materials Project"}, {"formula": "BaTiS3", "space_group": "Cc", "share_of_atoms": 0.357, "formation_energy_eV_per_atom": -1.979, "structure_is_from": "Alexandria"}], "energy_above_that_mixture_meV_per_atom": 14}, "measured": ["Measured on Ba2TiS4 (Pnma): volume 27.27 Å³/atom (diffraction)."], "notes_on_the_results": {"notes": ["With a gap as narrow as this crystal's, r²SCAN+rVV10 can put the wrong valley lowest, as it does in Ge.", "Through its 9 S, Ba shares faces with 5 Ba and 4 Ti, edges with 4 Ba, and corners with 8 Ba and 1 Ti. Through its 6 S, Ti shares faces with 8 Ba, and corners with 2 Ba and 4 Ti (Ti–S–Ti 180°).", "The crystal lies 18 meV per atom above another structure of this formula, a measured one (COD 1530516) in space group Pnma. That structure has a formation energy of −2.139 eV per atom and 27.3 Å³ per atom, and is listed with 28 atoms in its primitive cell. On its own mesh of k-points, that structure's gap is 2.4 eV in r²SCAN+rVV10.", "The relaxed crystal is itself among the listed phases, one built by analogy with a form of Ba₂HfS₄.", "No moments survive from a start with parallel spins.", "The band gap is indirect, from the zone-boundary point k = (0.5, 0.5, 0.5) to Γ. The least direct gap lies at Γ. Here k is in the reciprocal axes of the conventional cell.", "In r²SCAN+rVV10, a gap as narrow as this crystal's is often half the real one, or less."], "on_the_method": {"known_error": "On compounds with a large volume per atom in our tests, it missed measured formation enthalpies by 0.06 eV per atom and volumes by 1.7% on average. Its competing phases and elements may have used any of our builds. Put on one zero, their energies agreed within 0.13 meV per atom in nine of ten, but about one magnetic run in fifty ended in another state."}}, "run_times": {"relaxation_and_ground_state": ["The learned potential PET-MAD, first guess at the structure, which DFT may not use (7 atoms): 12 s on 4 vCPUs (Intel Xeon).", "r²SCAN+rVV10 single point, 5 runs (7 atoms): from 6 s (64 k-points, light settings) to 10 s (243 k-points) on 4 vCPUs (AMD EPYC), summing to 41 s.", "r²SCAN+rVV10 relaxation (7 atoms, 100 k-points, 6 steps): 9 s on 4 vCPUs (AMD EPYC).", "r²SCAN+rVV10 single point with band energies, 2 runs (7 atoms, 147 k-points): 6 s (bands at 22 k-points) and 9 s (bands at 88 k-points) on 4 vCPUs (AMD EPYC).", "Together these used 5.1 vCPU-minutes."]}}